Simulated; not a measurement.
{"formula": "KH2Br", "space_group": "Pmmn", "property": "band gap", "method": {"name": "HSE06, without phonons or spin–orbit coupling, but for the values that name the coupling", "program": "dft"}, "notes": ["The change that spin–orbit coupling makes to the gap is from HSE06 made self-consistent with it.", "Coordinates of k are in the reciprocal axes of the conventional cell."], "values": {"band_gap_eV": 6.13, "gap_type": "indirect, but nearly direct", "valence_top_at": "Γ", "conduction_bottom_at": "zone-boundary point k = (0, 0, 0.5)", "least_direct_gap_eV": 6.14, "least_direct_gap_at": "zone-boundary point k = (0, 0, 0.5)", "band_gap_with_spin_orbit_eV": 5.99, "gap_type_with_spin_orbit": "direct", "valence_top_with_spin_orbit_at": "zone-boundary point k = (0, 0, 0.5)", "least_direct_gap_with_spin_orbit_eV": 5.99}, "structure": {"origin_choice": 2, "cell": {"a": 4.508, "b": 4.659, "c": 8.643}, "sites": [["K", "2a", 0.25, 0.25, 0.1898], ["H", "4e", 0.25, 0.6699, 0.5321], ["Br", "2a", 0.25, 0.25, 0.814]], "relaxed_in": "r²SCAN+rVV10", "starting_structure": "a calculated one from the Open Quantum Materials Database"}, "ground_state": {"method": "r²SCAN+rVV10", "program": "dft", "energy_above_hull_meV_per_atom": 38, "band_gap_eV": 5.55, "magnetic_order": "none"}, "notes_on_the_results": {"notes": ["The remaining notes are on the crystal's structure and ground state.", "The crystal's relaxation began in space group P2_1/m with 8 atoms in the primitive cell, and ended within 0.03 Å of the higher symmetry of space group Pmmn."], "on_the_method": {"known_error": "In our tests on 19 halides to which it gave over 6 eV, HSE06 was 2 eV narrower than the measured gap on average."}}, "run_times": {"this_property": ["HSE06 single point with band energies (8 atoms, 36 k-points, bands at 7 k-points): 5 s on 16 vCPUs (AMD EPYC).", "r²SCAN+SOC single point with band energies (8 atoms, 36 k-points, with a search for the band edges over many further k-points): 3 s on 16 vCPUs (AMD EPYC).", "HSE06+SOC single point with band energies (8 atoms, 36 k-points, bands at 1 k-point): 46 s on 16 vCPUs (Intel Xeon).", "r²SCAN single point, 2 runs (8 atoms): 5 s (48 k-points) and 12 s (192 k-points) on 4 vCPUs (Intel Xeon).", "r²SCAN single point with band energies, 2 runs (8 atoms, 48 k-points): 7 s (bands at 21 k-points) and 11 s (bands at 124 k-points) on 4 vCPUs (Intel Xeon).", "Together these used 17 vCPU-minutes."]}}